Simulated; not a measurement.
{"formula": "Ni2FeTi3(PO4)6", "space_group": "R3", "property": "effective masses", "method": {"name": "r²SCAN+U without spin–orbit coupling or phonons, as the bare bands' conductivity masses, averaged over each edge's carriers at 300 K", "program": "The DFT code and BoltzTraP2 26.3.1"}, "notes": ["A carrier's mass is the harmonic mean over directions.", "The distance to the next band is the least at one k-point, among the states within 0.1 eV of the edge.", "A density-of-states mass is that of one band with both spins which would hold as many carriers.", "The moments are held in their order, which a real crystal may have lost at 300 K. Another order, even of nearly the same energy, can halve or double a heavy mass.", "Values are capped at 50 mₑ. A heavier mass is only rough, and the interpolation's noise can make it far too light.", "These masses can depend strongly on the U, and with the same U two codes differed by a quarter in one of our tests. Real carriers in such a crystal may hop as small polarons, which are left out.", "Coordinates of k are in the reciprocal axes of the conventional cell.", "The remaining notes are on the crystal's structure and ground state.", "In our tests on oxides, the gap in r²SCAN with a U missed measured ones by 0.5 eV on average, and was about as often too wide as too narrow.", "r²SCAN+U can choose the wrong magnetic order, or give one to a crystal that really has none."], "caution": "Some of these results are doubtful; see the notes after them.", "values": {"electron_mass_mₑ": 40, "electron_masses_by_direction_mₑ": {"in the ab plane": "over 50", "along c": 21}, "electron_density_of_states_mass_mₑ": 14, "effective_density_of_conduction_states_at_300_K_per_cm3": 1.4e+21, "conduction_bottom_at": "Γ", "distance_to_the_next_conduction_band_of_its_spin_eV": 0.09, "distance_to_the_conduction_bottom_of_the_other_spin_eV": 0.01, "hole_mass_mₑ": "over 50", "hole_masses_by_direction_mₑ": {"in the ab plane": "over 50", "along c": "over 50"}, "hole_density_of_states_mass_mₑ": 15, "effective_density_of_valence_states_at_300_K_per_cm3": 1.5e+21, "valence_top_at": "zone-boundary point k = (0, 0, 1.5)", "distance_to_the_next_valence_band_of_its_spin_eV": 2.61, "distance_to_the_valence_top_of_the_other_spin_eV": 1.81}, "structure": {"cell": {"a": 8.585, "c": 20.323}, "sites": [["Ni", "3a", 0, 0, 0.0002], ["Ni", "3a", 0, 0, 0.4978], ["Fe", "3a", 0, 0, 0.1402], ["Ti", "3a", 0, 0, 0.3507], ["Ti", "3a", 0, 0, 0.642], ["Ti", "3a", 0, 0, 0.8547], ["P", "9b", 0.0352, 0.3672, 0.9115], ["P", "9b", 0.0406, 0.6712, 0.4137], ["O", "9b", 0.0008, 0.8093, 0.8089], ["O", "9b", 0.0058, 0.1925, 0.3054], ["O", "9b", 0.0172, 0.1798, 0.9233], ["O", "9b", 0.0184, 0.8384, 0.4222], ["O", "9b", 0.1244, 0.4539, 0.8486], ["O", "9b", 0.1636, 0.6978, 0.3549], ["O", "9b", 0.1629, 0.6912, 0.7342], ["O", "9b", 0.1631, 0.4925, 0.2418]], "relaxed_in": "r²SCAN+U (U = 2.4 eV on Ni, 2.5 eV on Fe and 1.4 eV on Ti)", "starting_structure": "a calculated one from the Materials Project"}, "ground_state": {"method": "r²SCAN+U", "program": "dft", "energy_above_hull_meV_per_atom": 29, "magnetic_order": "ferrimagnetic", "kind_of_order_is_decided_in_this_method": false}, "notes_on_the_results": {"notes": ["Electrons, whose edge lies at Γ: 73 mₑ in the ab plane and 20.8 along c, with a harmonic mean of 39.7. Their density-of-states mass, that of one band with both spins which would hold as many carriers as all their valleys do, is 14.5 mₑ. At the edge's own wavevector, the next band of its spin lies 0.17 eV higher. Among the states within 0.1 eV of the edge, that vertical distance falls to about 0.09 eV. The other spin's edge lies about 0.01 eV higher.", "Holes, whose edge lies at the zone-boundary point k = (0, 0, 1.5): 200 mₑ in the ab plane and 72 along c, with a harmonic mean of 130. Their density-of-states mass, that of one band with both spins which would hold as many carriers as all their valleys do, is 15.2 mₑ. At the edge's own wavevector, the next band of its spin lies 2.67 eV lower. Among the states within 0.1 eV of the edge, that vertical distance falls to about 2.61 eV. The other spin's edge lies about 1.81 eV lower.", "The gap of these bands, 0.46 eV, is well under HSE06's, 0.94, but HSE06 can overstate the gaps of such compounds, so either may be the nearer.", "The real crystal may be a metal, without these band edges.", "The remaining notes are on the crystal's structure and ground state.", "The magnetic order is undecided, since the lowest states are too close to rank with confidence."], "on_the_method": {"known_error": "We have no test on magnets or on bands as narrow as its electrons' and holes', whose masses depend strongly on the functional and the U, and whose real carriers often hop as small polarons."}}, "run_times": {"this_property": ["r²SCAN+U single point with band energies, 5 runs (36 atoms, 98 k-points, spin-polarised): from 42 s (bands at 1 k-point) to 5.8 min (bands at 320 k-points) on 16 vCPUs (AMD EPYC), summing to 14 min.", "BoltzTraP2, band interpolation and Boltzmann transport (36 atoms, 16 bands, 55 irreducible k-points): 5 s on 4 vCPUs (AMD EPYC).", "Together these used 3.7 vCPU-hours."]}}